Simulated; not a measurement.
{"formula": "Ti3ZnO", "space_group": "Cmcm", "property": "Bader charges", "method": {"name": "r²SCAN, with Bader's analysis of the density", "program": "our DFT code", "known_error": "In our tests on over 100 crystals, our DFT code's and VASP's mean charges of an element differed by 0.01 e in the median, and by about 0.3 e at most, in perchlorates, where our DFT code's match a calculation with all the electrons."}, "notes": ["Sites are numbered by element in the order of the structure's list, and are given only where an element's atoms differ by 0.05 e or more.", "A Bader charge is not an oxidation state: in a salt it's usually smaller, and in an alloy it also counts how the atoms share the space.", "Our own script averages the atoms' charges, and gives any maximum of the density on a bond between two like atoms of a non-metal or metalloid to those atoms.", "Electrons between the atoms, as in an electride, count as an atom's unless the density has a maximum there."], "values": {"mean_charges_e": {"Ti": 1.04, "Zn": -1.61, "O": -1.51}, "charges_of_unlike_sites_e": {"Ti1": 0.91, "Ti2": 1.11}, "mean_basin_volumes_Å3": {"Ti": 12.1, "Zn": 20.9, "O": 9.8}}, "structure": {"cell": {"a": 3.078, "b": 10.456, "c": 8.321}, "sites": [["Ti", "4c", 0, 0.0411, 0.25], ["Ti", "8f", 0, 0.3711, 0.0384], ["Zn", "4c", 0, 0.7488, 0.25], ["O", "4a", 0, 0, 0]], "relaxed_in": "r²SCAN", "starting_structure": "a calculated one from the Open Quantum Materials Database"}, "ground_state": {"method": "r²SCAN", "program": "our DFT code", "energy_above_hull_meV_per_atom": 0, "magnetic_order": "none"}, "run_times": {"this_property": ["Our DFT code, r²SCAN single point with Bader charges (10 atoms, 648 k-points): 32 s on 4 vCPUs (AMD EPYC)."]}}